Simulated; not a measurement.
{"formula": "K2UNp2S6", "space_group": "C2/m", "property": "effective masses", "method": {"name": "r²SCAN+rVV10 without spin–orbit coupling or phonons, as the bare bands' conductivity masses, averaged over each edge's carriers at 300 K", "program": "The DFT code and BoltzTraP2 26.3.1"}, "notes": ["A carrier's mass is the harmonic mean over directions.", "The distance to the next band is the least at one k-point, among the states within 0.1 eV of the edge.", "A density-of-states mass is that of one band with both spins which would hold as many carriers.", "The moments are held in their order, which a real crystal may have lost at 300 K. Another order, even of nearly the same energy, can halve or double a heavy mass.", "Values are capped at 50 mₑ. A heavier mass is only rough, and the interpolation's noise can make it far too light.", "In reality an actinide's 5f bands are much changed by spin–orbit coupling and by correlation, which are left out, so the figures for any edge that is made of them are only a rough guide.", "Coordinates of k are in the reciprocal axes of the conventional cell.", "The remaining notes are on the crystal's structure and ground state.", "A partly filled 5f shell has several states in r²SCAN, and a calculation can end in one that is up to 0.1 eV per atom above the lowest, with another gap and another ranking of the magnetic orders.", "The ground state's moments on uranium and neptunium are the spins alone, without the orbital moments that spin–orbit coupling brings. The real moments on uranium and neptunium, and their order, may be quite different, or they may vanish.", "r²SCAN puts the filled 5f levels of uranium and neptunium too high and the empty ones too low, so the real gap may be much wider than r²SCAN's.", "r²SCAN+rVV10 can choose the wrong magnetic order, or give one to a crystal that really has none."], "caution": "Some of these results are doubtful; see the notes after them.", "values": {"electron_mass_mₑ": 2.8, "electron_masses_by_direction_mₑ": {"along a": 1.6, "along b": 2.4, "normal to the ab plane": 38}, "electron_density_of_states_mass_mₑ": 3.5, "effective_density_of_conduction_states_at_300_K_per_cm3": 1.6e+20, "conduction_bottom_at": "zone-boundary point k = (0, 1, 0)", "distance_to_the_next_conduction_band_of_its_spin_eV": 0.16, "distance_to_the_conduction_bottom_of_the_other_spin_eV": 0.81, "hole_mass_mₑ": 7.6, "hole_masses_by_direction_mₑ": {"along a": 5.1, "along b": 5.5, "normal to the ab plane": "over 50"}, "hole_density_of_states_mass_mₑ": 8.4, "effective_density_of_valence_states_at_300_K_per_cm3": 6.1e+20, "valence_top_at": "Γ", "distance_to_the_next_valence_band_of_its_spin_eV": 0.08, "distance_to_the_valence_top_of_the_other_spin_eV": 0.03}, "structure": {"cell": {"a": 7.103, "b": 12.311, "c": 7.703, "beta": 107.95}, "sites": [["K", "4g", 0, 0.1687, 0], ["U", "2c", 0, 0, 0.5], ["Np", "4h", 0, 0.3337, 0.5], ["S", "4i", 0.2527, 0, 0.3004], ["S", "8j", 0.2287, 0.1647, 0.7004]], "relaxed_in": "r²SCAN+rVV10", "starting_structure": "a calculated one from the Alexandria database"}, "ground_state": {"method": "r²SCAN+rVV10", "program": "dft", "energy_above_hull_meV_per_atom": 41, "magnetic_order": "ferrimagnetic", "kind_of_order_is_decided_in_this_method": false}, "notes_on_the_results": {"notes": ["Holes, whose edge lies at Γ: 5.06 mₑ along a, 5.45 along b and 89 normal to the ab plane, with a harmonic mean of 7.65. Their density-of-states mass, that of one band with both spins which would hold as many carriers as all their valleys do, is 8.41 mₑ. At the edge's own wavevector, the next band of its spin lies 0.39 eV lower. Among the states within 0.1 eV of the edge, that vertical distance falls to about 0.08 eV. The other spin's edge lies about 0.03 eV lower.", "HSE06 puts the conduction bottom near k = (0.41, 0, −0.54), so the electrons' masses may differ from these.", "The gap of these bands, 0.52 eV, is well under HSE06's, 2.05, so their edges may be other states than the real ones, or have other shapes.", "The remaining notes are on the crystal's structure and ground state.", "The magnetic order is undecided, since most of the net moment is that of U spins, alone or in chains or layers, on which the other spins' couplings largely cancel, and no order was obtained that differs only in that these alternate."], "on_the_method": {"known_error": "We have no test on magnets or on bands as narrow as its holes', whose masses depend strongly on the functional, and whose real carriers often hop as small polarons."}}, "run_times": {"this_property": ["r²SCAN+rVV10 single point with band energies, 6 runs (11 atoms, 160 k-points, spin-polarised): from 6.8 min (bands at 2 k-points) to 16 min (bands at 55 k-points) on 16 vCPUs (Intel Xeon), summing to 59 min.", "BoltzTraP2, band interpolation and Boltzmann transport (11 atoms, 12 bands, 408 irreducible k-points): 5 s on 4 vCPUs (AMD EPYC).", "Together these used 16 vCPU-hours."]}}